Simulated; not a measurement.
{"formula": "EuGe2", "space_group": "Cmmm", "property": "plasma frequency and Fermi velocity", "method": {"name": "r²SCAN", "program": "The DFT code and BoltzTraP2 26.3.1", "known_error": "In our tests on 28 metals, its plasma frequencies missed the measured ones by 13% in the median and were mostly too high, most of all in the magnets Fe and FeSn, at 1.7 and 2.6 times the measured."}, "notes": ["BoltzTraP2 interpolated the bands from 600 irreducible k-points. The sums over the Fermi surface are at 300 K, without spin–orbit coupling. The plasma frequency is Drude's, unscreened. All electrons are taken to have one mean free path λ, which isn't calculated. Correlations that make electrons heavier are left out.", "These are the figures of the magnetic order that is given, and can change much with that order.", "The remaining notes are on the crystal's structure and ground state.", "r²SCAN puts Eu's filled 4f levels too high, which narrows the gap of a compound of divalent Eu or closes it, and its volume can be 5% too small.", "r²SCAN can choose the wrong magnetic order in a metal."], "structure": {"cell": {"a": 4.565, "b": 7.216, "c": 4.297}, "sites": [["Eu", "2a", 0, 0, 0], ["Ge", "4j", 0, 0.3275, 0.5]], "relaxed_in": "r²SCAN", "starting_structure": "a calculated one from the Materials Project"}, "values": {"plasma_frequency_eV": 3.76, "rms_fermi_velocity_1e5_m_per_s": 5.34, "resistivity_times_mean_free_path_1e-16_ohm_m2": 19.8, "lowest_plasma_frequency_eV": 2.91, "highest_plasma_frequency_eV": 4.51, "resistivity_times_mean_free_path_along_best_axis_1e-16_ohm_m2": 14.7, "resistivity_times_mean_free_path_along_worst_axis_1e-16_ohm_m2": 27.6}, "ground_state": {"method": "r²SCAN", "program": "dft", "energy_above_hull_meV_per_atom": 54, "magnetic_order": "antiferromagnetic"}, "notes_on_the_results": {"notes": ["The plasma frequency is 4.51 eV along a, 3.68 along b and 2.91 along c, with a root mean square of 3.76.", "The resistivity times λ is 14.7 × 10⁻¹⁶ Ω m² along a, 21.2 along b and 27.6 along c, with a harmonic mean of 19.8.", "The remaining notes are on the crystal's structure and ground state.", "The crystal's relaxation began in space group P-3m1 with 3 atoms in the primitive cell, and didn't keep that symmetry.", "The crystal lies 54 meV per atom above another structure of this formula, one from the Materials Project in space group P-3m1."]}, "run_times": {"this_property": ["r²SCAN single point with band energies, 5 runs (6 atoms, 2,048 k-points, spin-polarised): from 19 s (bands at 252 k-points) to 29 s (bands at 320 k-points) on 16 vCPUs (AMD EPYC), summing to 1.9 min.", "BoltzTraP2, band interpolation and Boltzmann transport, 3 runs (6 atoms): from 10 s (16 bands, 105 irreducible k-points) to 19 s (16 bands, 252 irreducible k-points) on 4 vCPUs (AMD EPYC), summing to 44 s.", "Together these used 34 vCPU-minutes."]}}